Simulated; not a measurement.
{"formula": "Rb2AgVS4", "space_group": "Fddd", "property": "relaxed structure and ground state", "method": {"name": "BLYP", "program": "dft", "in_general": "The crystal is relaxed with density functional theory in a plane-wave PAW code, using BLYP, a GGA functional, with spin. DFT starts from a learned potential's guess (PET-MAD or PET-OMat) where that lies near the starting structure, and from the starting structure too where the guess goes far. A few collinear magnetic orders are tried wherever a moment survives, and the relaxation keeps the starting symmetry unless such an order lowers it. All this is at 0 K, for perfectly ordered crystals, without zero-point energy, spin–orbit coupling, a Hubbard U or long-range dispersion forces."}, "values": {"volume_Å3_per_atom": 32.31, "density_g_per_cm3": 2.94, "formation_energy_eV_per_atom": -1.078, "band_gap_eV": 1.32, "least_direct_gap_eV": 1.44, "magnetic_order": "none"}, "structure": {"origin_choice": 2, "cell": {"a": 6.001, "b": 14.149, "c": 24.353}, "sites": [["Rb", "16g", 0.125, 0.125, 0.447], ["Ag", "8a", 0.125, 0.125, 0.125], ["V", "8b", 0.125, 0.125, 0.625], ["S", "32h", 0.0739, 0.2816, 0.9282]], "relaxed_in": "BLYP", "starting_structure": "a measured one from the Crystallography Open Database", "before_relaxation": {"space_group": "Fddd", "origin_choice": 2, "cell": {"a": 5.82, "b": 13.359, "c": 23.184}, "sites": [["Rb", "16g", 0.125, 0.125, 0.4451], ["Ag", "8a", 0.125, 0.125, 0.125], ["V", "8b", 0.125, 0.125, 0.625], ["S", "32h", 0.0785, 0.2775, 0.9302]]}}, "measured": ["Measured at an unlisted temperature: a = 5.820 Å, b = 13.359 Å and c = 23.184 Å (Bensch and Dürichen, Chemische Berichte, 1996; COD 1509519). The relaxed volume is 14.7% larger. In the measured cell, the relaxed fractional coordinates put every atom within 0.08 Å of its measured place."], "notes_on_the_results": {"notes": ["Relaxed Rb₂AgVS₄: space group Fddd, 16 atoms in the primitive cell, 32.31 Å³ per atom, 2.94 g/cm³", "Neighbours: Rb has 8 S (4 at 3.52, 2 at 3.78 and 2 at 4.01 Å). Ag has 4 S at 2.59 Å and 2 V at 3.00 Å [AgS₄ tetrahedron, angles 91 to 120°]. V has 4 S at 2.20 Å and 2 Ag at 3.00 Å [VS₄ tetrahedron, angles 106 to 114°]. S has 1 V at 2.20 Å, 1 Ag at 2.59 Å (V–S–Ag 77°) and 4 Rb (2 at 3.52, 1 at 3.78 and 1 at 4.01 Å).", "Formation energy: −1.078 eV per atom, from bcc Rb (space group Im-3m), fcc Ag (space group Fm-3m), bcc V (space group Im-3m) and orthorhombic S₈ (space group Fddd).", "Magnetism: no moments survive from a start with parallel spins.", "Band gap (BLYP): 1.32 eV, indirect, from a point near k = (0.5, 0, 0.05) to Γ. The least direct gap is 1.44 eV, at a point near k = (0.48, 0, 0). Here k is in the reciprocal axes of the conventional cell."]}, "run_times": {"this_calculation": ["BLYP single point, 2 runs (16 atoms): 14 s (80 k-points) and 19 s (20 k-points, spin-polarised) on 4 vCPUs (AMD EPYC).", "BLYP relaxation (16 atoms, 20 k-points, 6 steps): 17 s on 4 vCPUs (AMD EPYC).", "BLYP single point with band energies (16 atoms, 20 k-points, bands at 46 k-points): 7 s on 16 vCPUs (AMD EPYC).", "BLYP single point with band energies, 2 runs (16 atoms, 20 k-points): 16 s (bands at 35 k-points) and 36 s (bands at 45 k-points) on 4 vCPUs (AMD EPYC).", "Together these used 8.7 vCPU-minutes."]}}